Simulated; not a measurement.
{"formula": "MoPt2Ge2Si", "space_group": "Pmc2_1", "property": "plasma frequency and Fermi velocity", "method": {"name": "r²SCAN", "program": "The DFT code and BoltzTraP2 26.3.1", "known_error": "In our tests on 28 metals, its plasma frequencies missed the measured ones by 13% in the median and were mostly too high, most of all in the magnets Fe and FeSn, at 1.7 and 2.6 times the measured."}, "notes": ["BoltzTraP2 interpolated the bands from 1276 irreducible k-points. The sums over the Fermi surface are at 300 K, without spin–orbit coupling. The plasma frequency is Drude's, unscreened. All electrons are taken to have one mean free path λ, which isn't calculated. Correlations that make electrons heavier are left out."], "structure": {"cell": {"a": 3.584, "b": 9.295, "c": 5.582}, "sites": [["Mo", "2a", 0, 0.1077, 0], ["Pt", "2a", 0, 0.2138, 0.4865], ["Pt", "2b", 0.5, 0.4654, 0.5002], ["Ge", "2a", 0, 0.3754, 0.8389], ["Ge", "2b", 0.5, 0.0637, 0.6745], ["Si", "2b", 0.5, 0.2785, 0.1901]], "relaxed_in": "r²SCAN", "starting_structure": "a calculated one from the Open Quantum Materials Database"}, "values": {"plasma_frequency_eV": 3.46, "rms_fermi_velocity_1e5_m_per_s": 5.95, "resistivity_times_mean_free_path_1e-16_ohm_m2": 25.5, "lowest_plasma_frequency_eV": 2.38, "highest_plasma_frequency_eV": 4.07, "resistivity_times_mean_free_path_along_best_axis_1e-16_ohm_m2": 19.5, "resistivity_times_mean_free_path_along_worst_axis_1e-16_ohm_m2": 54.4}, "ground_state": {"method": "r²SCAN", "program": "dft", "energy_above_hull_meV_per_atom": 8, "magnetic_order": "none"}, "notes_on_the_results": {"notes": ["The plasma frequency is 4.07 eV along a, 3.70 along c and 2.38 along b, with a root mean square of 3.46. On their own k-mesh, these sums have 0.20 states per eV and atom at the Fermi level.", "The resistivity times λ is 19.5 × 10⁻¹⁶ Ω m² along c, 20.8 along a and 54.4 along b, with a harmonic mean of 25.5."]}, "run_times": {"this_property": ["r²SCAN single point with band energies, 7 runs (12 atoms, 240 k-points): from 22 s (bands at 189 k-points) to 57 s (bands at 1,276 k-points) on 16 vCPUs, summing to 4.0 min.", "BoltzTraP2, band interpolation and Boltzmann transport, 4 runs (12 atoms, 4 bands): from 3 s (189 irreducible k-points) to 9 s (1,276 irreducible k-points) on 4 vCPUs (Intel Xeon), summing to 20 s.", "Together these used 65 vCPU-minutes."]}}